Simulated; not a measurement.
{"formula": "Cs2P3", "space_group": "Fmmm", "property": "surface energy and band edges", "of": {"face": "(0 0 1)", "termination": "half a plane of Cs, with P at 1.57 Å beneath it as cut"}, "method": {"name": "r²SCAN+rVV10 on a slab, with HSE06 for the band edges that are marked so", "program": "dft", "known_error": "In our tests on ten faces, ionisation energies were on average 0.4 eV off in HSE06 and 0.8 in r²SCAN, and up to 1.1 and 1.7 too low (MgO), and seven faces' affinities 0.3 and 0.4 eV off on average, and up to 0.9 and 1.2; the surface energy is untested."}, "notes": ["The cut leaves half of one plane on each side, and a face that ends in a whole plane can have very different values.", "The cut breaks 17.0 Cs–P (3.68 to 3.77 Å) bonds per nm², for the two new faces together.", "The slab is bare and stoichiometric. A learned potential (PET-OMat) chose its cut and starting positions, from which r²SCAN+rVV10 relaxed it, with its middle held. A reconstruction may have been missed."], "caution": "Some of these results are doubtful; see the notes after them.", "structure": {"cell": {"a": 9.389, "b": 9.996, "c": 14.922}, "sites": [["Cs", "8f", 0.25, 0.25, 0.25], ["Cs", "8h", 0, 0.2135, 0], ["P", "8i", 0, 0, 0.355], ["P", "16n", 0.1977, 0, 0.428]], "relaxed_in": "r²SCAN+rVV10", "starting_structure": "a measured one from the Crystallography Open Database", "slab": {"atoms": 30, "thickness_A": 22.4, "surface_cell": {"a": 6.86, "b": 6.86, "gamma": 93.6}}}, "values": {"surface_energy_J_per_m2": 0.32, "ionisation_energy_eV": 1.4, "electron_affinity_eV": 0.39, "ionisation_energy_hse06_eV": 1.57, "electron_affinity_hse06_eV": 0.2, "tensile_surface_stress_averaged_over_directions_N_per_m": 0.0, "outer_atoms_move_out_from_slab_middle_A": {"Cs": -0.3}}, "ground_state": {"method": "r²SCAN+rVV10", "program": "dft", "energy_above_hull_meV_per_atom": 0, "magnetic_order": "none"}, "notes_on_the_results": {"notes": ["The ionisation energy lies outside the usual range, so it may be wrong.", "The remaining notes are on the crystal's structure and ground state.", "At its size, the gap in r²SCAN+rVV10 is typically 20 to 40% too narrow, by our tests, and can be under half the real one."]}, "run_times": {"this_property": ["The learned potential PET-OMat, first guess at the structure, which DFT may not use (10 atoms): 11 s on 4 vCPUs (Intel Xeon).", "The learned potential PET-OMat, screening and relaxations of candidate slabs, 3 runs (at most 128 atoms): from 52 s (1 face) to 5.0 min (13 faces) on 16 vCPUs (AMD EPYC), summing to 7.0 min.", "r²SCAN+rVV10 relaxation in a fixed cell, 2 runs (cell with vacuum): 41 s (20 atoms, 9 k-points, 5 steps) and 43 s (30 atoms, 6 k-points, 4 steps) on 4 vCPUs (Intel Xeon 6975P-C).", "r²SCAN+rVV10 relaxation in a fixed cell (40 atoms, 6 k-points, cell with vacuum, 4 steps): 24 s on 16 vCPUs (AMD EPYC).", "r²SCAN+rVV10 single point, 6 runs: from 6 s (10 atoms, 36 k-points) to 70 s (40 atoms, 6 k-points, cell with vacuum) on 4 vCPUs, summing to 2.4 min.", "r²SCAN+rVV10 relaxation in a fixed cell, 3 runs (cell with vacuum): from 10 s (30 atoms, 9 k-points, 2 steps) to 40 s (60 atoms, 6 k-points, 4 steps) on 16 vCPUs (AMD EPYC), summing to 73 s.", "r²SCAN+rVV10 single point, 5 runs (cell with vacuum): from 9 s (30 atoms, 9 k-points) to 21 s (60 atoms, 6 k-points) on 16 vCPUs (AMD EPYC), summing to 65 s.", "r²SCAN+rVV10 single point (20 atoms, 4 k-points, cell with vacuum): 18 s on 4 vCPUs (Intel Xeon).", "r²SCAN+rVV10 single point with band energies, 3 runs (cell with vacuum): from 32 s (30 atoms, 9 k-points, bands at 20 k-points) to 66 s (60 atoms, 6 k-points, bands at 14 k-points) on 16 vCPUs (AMD EPYC), summing to 2.4 min.", "r²SCAN+rVV10 single point with band energies, 2 runs (10 atoms, bands at 1 k-point): 8 s (45 k-points) and 8 s (3×3×3 k-mesh) on 4 vCPUs (Intel Xeon).", "HSE06 single point with band energies (10 atoms, 45 k-points, bands at 4 k-points): 20 s on 16 vCPUs (Intel Xeon).", "HSE06 single point, 3 runs (cell with vacuum): from 21 s (20 atoms, 4 k-points) to 36 s (40 atoms, 2 k-points) on 16 vCPUs, summing to 89 s.", "Together these used 4.0 vCPU-hours.", "These runs were for 3 cuts of its faces together."]}}